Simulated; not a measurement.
{"formula": "RbHf2(PO4)3", "space_group": "R-3c", "property": "electronic permittivity and Born charges", "method": {"name": "HSE06 perturbation theory, with the ions held, on the structure from r²SCAN", "program": "dft", "known_error": "In our tests of HSE06 on 19 crystals without moments, the electronic permittivity was typically 2% from the measured one, and at worst 35% too low."}, "notes": ["The indices and the reflectance, at normal incidence, hold well below the gap and above the vibrations, and the polarisability is by Clausius and Mossotti's relation. A single permittivity is a mean over directions, and the single index and the reflectance follow from the mean electronic permittivity. The principal indices are listed lowest first, and the birefringence is their spread.", "Tensors have x along a and y in the plane of a and b, and a Born tensor is that of the atom at its site's listed position, with a row for each direction of the field. An element's sites are numbered in the structure's order.", "The structure's stability wasn't tested in HSE06.", "The values leave out spin–orbit coupling.", "The remaining notes are on the crystal's structure and ground state.", "The gap in r²SCAN is typically 20 to 30% too narrow, by our tests."], "structure": {"cell": {"a": 8.658, "c": 24.414}, "sites": [["Rb", "6b", 0, 0, 0], ["Hf", "12c", 0, 0, 0.1513], ["P", "18e", 0.2847, 0, 0.25], ["O", "36f", 0.0262, 0.2011, 0.9001], ["O", "36f", 0.0562, 0.2145, 0.2008]], "relaxed_in": "r²SCAN", "starting_structure": "a calculated one from the Materials Cloud three-dimensional crystals database, as copied in the data set Massive Atomic Diversity"}, "values": {"electronic_permittivity": 2.7, "refractive_index": 1.64, "principal_refractive_indices": [1.634, 1.634, 1.661], "birefringence": 0.028, "reflectance_below_the_gap": 0.059, "electronic_polarisability_Å3_per_formula_unit": 22.8, "electronic_permittivity_tensor": [[2.67, 0, 0], [0, 2.67, 0], [0, 0, 2.76]], "born_charges_e": [{"site": "Rb", "mean": 1.27, "tensor": [[1.18, 0, 0], [0, 1.18, 0], [0, 0, 1.46]]}, {"site": "Hf", "mean": 5.43, "tensor": [[5.25, -0.23, 0], [0.23, 5.25, 0], [0, 0, 5.79]]}, {"site": "P", "mean": 4.18, "tensor": [[4.44, 0, 0], [0, 4.0, -0.55], [0, -0.6, 4.11]]}, {"site": "O1", "mean": -2.12, "tensor": [[-1.4, 0.77, 0.45], [0.84, -3.11, -1.04], [0.51, -1.04, -1.86]]}, {"site": "O2", "mean": -1.99, "tensor": [[-1.47, 0.58, 0.66], [0.53, -2.13, -1.07], [0.59, -1.03, -2.37]]}]}, "ground_state": {"method": "r²SCAN", "program": "dft", "energy_above_hull_meV_per_atom": 0, "magnetic_order": "none"}, "run_times": {"this_property": ["HSE06 single point (36 atoms, 9 k-points): 41 s on 16 vCPUs (Intel Xeon).", "HSE06 DFPT permittivity and Born charges with their ground state (36 atoms, 9 k-points, further k-points of its own for the field's response): 2.1 min on 32 vCPUs (Intel Xeon).", "Together these used 80 vCPU-minutes."]}}